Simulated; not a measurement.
{"formula": "AgPuI4", "space_group": "P2/m", "property": "magnetic ground state among collinear orders", "method": {"name": "r²SCAN+rVV10", "program": "dft", "known_error": "On compounds of Ce, Yb and the actinides in our tests, it told rightly whether a magnet has a net moment or is an antiferromagnet in 29 of 41, and gave moments to 30 of 43 that have no magnetic order."}, "notes": ["The moments are spins alone, and a site's is that within a sphere whose radius is about 0.4 of its atom's shortest bond.", "A label such as I2 counts that element's sites, in the structure's order.", "The values with spin–orbit coupling rest on a further run, with no atom moved and the spins started along c. All the others leave it out. A small change in an actinide's spin doesn't show that the coupling matters little.", "A partly filled 5f shell has several states in r²SCAN, and a calculation can end in one that is up to 0.1 eV per atom above the lowest, with another gap and another ranking of the magnetic orders.", "The moments on plutonium are the spins alone, without the orbital moment, which opposes the spin and is usually as large or larger. The real moments on plutonium, and their order, may be quite different, or they may vanish. With five 5f electrons plutonium's real moment is about 1 μB at most, and with six it is zero, so a larger spin here doesn't mean a larger real moment.", "r²SCAN puts the filled 5f levels of plutonium too high and the empty ones too low, so the real gap may be much wider than r²SCAN's, as it was by 1.5 to 2 eV in our tests of three dioxides."], "caution": "Some of these results are doubtful; see the notes after them.", "values": {"magnetic_order": "antiferromagnetic", "kind_of_order_is_decided_in_this_method": true, "net_moment_μB_per_formula_unit": 0.0, "site_moments_μB": {"Pu": [4.92, -4.92], "I2": [0.03, -0.03]}, "with_spin_orbit": {"sizes_of_spin_moments_μB": {"Pu": 4.74}}, "without_it_on_the_same_k_points": {"sizes_of_spin_moments_μB": {"Pu": 4.92}}, "list_of_orders": [{"order": "the ground state's order (spins opposed in all of the Pu–Pu pairs at 4.45 Å, all at 6.99 Å and none at 7.35 Å)", "energy_meV_per_magnetic_atom": -1.0}, {"order": "spins opposed in all of the Pu–Pu pairs at 4.45 Å, none at 6.99 Å and all at 7.35 Å", "energy_meV_per_magnetic_atom": -0.8}, {"order": "spins opposed in all of the Pu–Pu pairs at 4.45 Å, all at 6.99 Å and all at 7.35 Å", "energy_meV_per_magnetic_atom": -0.7}, {"order": "spins opposed in all of the Pu–Pu pairs at 4.45 Å, none at 6.99 Å and none at 7.35 Å", "energy_meV_per_magnetic_atom": -0.4}, {"order": "parallel spins", "energy_meV_per_magnetic_atom": 0}]}, "structure": {"cell": {"a": 6.986, "b": 4.451, "c": 7.347, "beta": 92.67}, "sites": [["Ag", "1a", 0, 0, 0], ["Pu", "1f", 0, 0.5, 0.5], ["I", "2m", 0.2673, 0, 0.6663], ["I", "2n", 0.246, 0.5, 0.1654]], "relaxed_in": "r²SCAN+rVV10", "starting_structure": "a calculated one from the Alexandria database"}, "ground_state": {"method": "r²SCAN+rVV10", "program": "dft", "energy_above_hull_meV_per_atom": 26}, "notes_on_the_results": {"notes": ["By their coarse meshes of k-points, the list's energies can be several meV off.", "Spins are opposed in all of the Pu–Pu pairs at 4.45 Å. The spins form alternating (110) layers, 3.8 Å apart.", "This is the lowest state found from 12 collinear starts. The list's distances and energies, per Pu, are from rougher runs with fewer k-points, on the structure relaxed from parallel spins. With the full k-points, and relaxed only where that promised a gain, this state lies 1.0 meV per Pu below parallel spins. Relaxing this order promised next to no gain, so its structure is the one to which the parallel start relaxed. The list leaves out further states, from +0.1 up."]}}